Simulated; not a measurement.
{"material": "Zr₃Cu₄Si₂ on Si(001)", "family": "metallic compounds on silicon and germanium", "design": {"semiconductor": "Si", "face": "(001)", "contact": "Zr3Cu4Si2"}, "name": "Zr₃Cu₄Si₂ on Si(001)", "semiconductor": "Si", "semiconductor_face": "(001)", "contact": "Zr3Cu4Si2", "contact_structure": "relaxed from COD 1539121", "contact_space_group": "P-62m", "spin": "none, so any magnetic order is left out", "terminating_element": null, "segregated_element": null, "method": "Periodic cells of alternating semiconductor and contact, each with two interfaces and its own orientation of the contact, which takes the strain. The learned potential PET-MAD chose each cell's endings and arrangement. Our DFT code then relaxed all but the semiconductor's middle in r²SCAN (PAW, 480 eV). A barrier joins r²SCAN's Fermi level to the bulk's HSE06 band edges through the electrostatic potential in that middle, with spin–orbit coupling in the valence edge. It and the interface energy are means of the cell's two interfaces. The interface energy is against the bulk semiconductor and the strained contact, whose strain energy is the learned potential's, at the chemical potentials given, which are in the middle of any range that is left free, and against the pure element for any added atoms. That with no reservoir has each cell at the potentials that favour it least, of those that the two crystals allow. A relaxation has settled once its forces are under 0.12 eV/Å and the next step promises under 0.03 eV, or once they are under 0.35 eV/Å and two steps have gained under 0.03 eV.", "check_against_measurements": {"summary": "This method failed its comparison with measurements on such contacts. Against published barriers of 12 compound contacts on Si and Ge, half of them sputtered nitrides and most with one reading, it was 0.30 eV off (root mean square). The difference between two contacts was 0.36 eV off, which is worse than the 0.26 eV of predicting none, and had the right sign in only 7 of 18 pairs that differ by 0.2 eV or more. Three of the nitrides, including the worst miss, had an amorphous layer at the interface, which the calculation lacks, but it fails without them too. SiGe and interface energies are unchecked. So these values are this method's, and aren't known to be a real contact's.", "properties": {}}, "notes": ["with one cell, the barrier is that of the arrangement found, and another search could give a different one", "every interface is clean and at 0 K; the search lets the outer 3 to 4 Å of each crystal mix, which for a reactive metal can take up most or all of the contact, as that may be only 11 Å thick", "the search is short and can miss the lowest arrangement, and the barriers have no image lowering or band bending", "the k-mesh is shifted to leave out the zone's centre, so states at a band's very edge aren't sampled; a negative barrier means that the Fermi level lies in the band, and its size is rough", "VASP supplied the band edges' small steps from the k-mesh to the true extrema, and the spin–orbit shift"], "caution": "Some of these results are doubtful; see the notes after them.", "electron_barrier_eV": 0.08, "hole_barrier_eV": 1.03, "hse06_band_gap_eV": 1.12, "interface_energy_J_per_m2": 0.44, "interface_energy_with_no_reservoir_J_per_m2": 0.96, "values_are": "means over the cells", "cells_without_a_result": 0, "barrier_standard_error_eV": 0.14, "barrier_standard_error_is": "from the 0.14 eV by which such a contact's cells usually scatter", "chemical_potentials_against_the_elements_eV": {"Si": 0.0, "Zr": -0.85, "Cu": -0.64}, "cells": [{"contact_face": "(11-20)", "contact_strains_percent": [5.2, -3.6], "area_angstrom2": 88.8, "formula": "Cu31Si130Zr30", "electron_barrier_eV": 0.08, "hole_barrier_eV": 1.03, "interface_energy_J_per_m2": 0.44, "k_mesh": [4, 2, 1], "largest_force_eV_per_angstrom": 0.058, "relaxation_settled": true, "thickest_mixed_layer_angstrom": 1.1, "contact_atoms": 77, "contact_atoms_over_3.6_angstrom_from_the_semiconductors": 46, "structure_from_the_learned_potential": {"lattice_angstrom": [[7.693, 0.0, 0.0], [0.0, 11.539, 0.0], [1.916, -1.951, 39.145]], "species": ["Cu", "Cu", "Cu", "Cu", "Cu", "Cu", "Si", "Si", "Si", "Si", "Cu", "Cu", "Zr", "Zr", "Si", "Si", "Zr", "Zr", "Zr", "Zr", "Si", "Si", "Si", "Si", "Si", "Si", "Si", "Si", "Si", "Si", "Si", "Si", "Si", "Si", "Si", "Si", "Si", "Si", "Si", "Si", "Si", "Si", "Si", "Si", "Si", "Si", "Si", "Si", "Si", "Si", "Si", "Si", "Si", "Si", "Si", "Si", "Si", "Si", "Si", "Si", "Si", "Si", "Si", "Si", "Si", "Si", "Si", "Si", "Si", "Si", "Si", "Si", "Si", "Si", "Si", "Si", "Si", "Si", "Si", "Si", "Si", "Si", "Si", "Si", "Si", "Si", "Si", "Si", "Si", "Si", "Si", "Si", "Si", "Si", "Si", "Si", "Si", "Si", "Si", "Si", "Si", "Si", "Si", "Si", "Si", "Si", "Si", "Si", "Si", "Si", "Si", "Si", "Si", "Si", "Si", "Si", "Si", "Si", "Si", "Si", "Si", "Si", "Si", "Si", "Si", "Si", "Si", "Si", "Si", "Si", "Si", "Zr", "Zr", "Zr", "Zr", "Zr", "Zr", "Si", "Cu", "Cu", "Cu", "Cu", "Cu", "Si", "Si", "Si", "Si", "Cu", "Cu", "Zr", "Zr", "Zr", "Zr", "Zr", "Zr", "Cu", "Cu", "Cu", "Cu", "Cu", "Cu", "Si", "Si", "Si", "Si", "Cu", "Cu", "Zr", "Zr", "Zr", "Zr", "Zr", "Zr", "Cu", "Cu", "Cu", "Cu", "Cu", "Cu", "Si", "Si", "Si", "Si", "Cu", "Cu", "Zr", "Zr", "Zr", "Zr", "Zr", "Zr"], "cartesian_positions_angstrom": [[7.701, 5.776, -15.103], [3.855, 5.776, -15.104], [3.857, 10.024, -14.379], [3.856, 1.526, -14.38], [7.703, 10.024, -14.38], [7.702, 1.526, -14.38], [7.701, 7.689, -13.628], [3.854, 7.689, -13.628], [3.855, 3.862, -13.63], [7.702, 3.862, -13.63], [1.935, 0.003, -13.688], [5.781, 0.003, -13.688], [5.778, 5.776, -12.8], [1.931, 5.776, -12.8], [7.705, 0.006, -12.419], [3.858, 0.006, -12.419], [5.777, 9.362, -12.081], [1.93, 9.362, -12.08], [1.932, 2.187, -12.084], [5.778, 2.187, -12.084], [3.858, 3.941, -11.316], [3.856, 7.609, -11.313], [7.705, 3.941, -11.316], [7.702, 7.609, -11.314], [7.702, 1.205, -10.137], [3.856, 1.205, -10.137], [3.854, 10.343, -10.137], [7.701, 10.343, -10.137], [3.844, 5.773, -9.963], [-0.003, 5.773, -9.963], [5.777, 1.9, -8.932], [1.93, 1.901, -8.932], [5.778, 9.643, -8.933], [1.931, 9.643, -8.933], [1.92, 5.773, -8.662], [5.767, 5.773, -8.662], [5.775, 11.541, -7.5], [1.929, 11.541, -7.5], [1.923, 3.785, -7.475], [1.926, 7.76, -7.476], [5.772, 7.76, -7.476], [5.77, 3.785, -7.475], [3.851, 0.001, -6.134], [3.846, 3.817, -6.118], [3.849, 7.723, -6.118], [0.004, 0.001, -6.134], [0.0, 3.817, -6.118], [0.002, 7.723, -6.118], [3.846, 1.923, -4.76], [3.846, 5.77, -4.76], [3.846, 9.616, -4.76], [0.0, 1.923, -4.76], [0.0, 5.77, -4.76], [0.0, 9.616, -4.76], [5.77, 9.616, -3.4], [5.77, 1.923, -3.4], [5.77, 5.77, -3.4], [1.923, 9.616, -3.4], [1.923, 1.923, -3.4], [1.923, 5.77, -3.4], [5.77, 11.539, -2.04], [5.77, 3.846, -2.04], [5.77, 7.693, -2.04], [1.923, 11.539, -2.04], [1.923, 3.846, -2.04], [1.923, 7.693, -2.04], [0.0, 7.693, -0.68], [0.0, 0.0, -0.68], [0.0, 3.846, -0.68], [3.846, 7.693, -0.68], [3.846, 0.0, -0.68], [3.846, 3.846, -0.68], [0.0, 9.616, 0.68], [0.0, 1.923, 0.68], [0.0, 5.77, 0.68], [3.846, 9.616, 0.68], [3.846, 1.923, 0.68], [3.846, 5.77, 0.68], [1.923, 5.77, 2.04], [1.923, 9.616, 2.04], [1.923, 1.923, 2.04], [5.77, 5.77, 2.04], [5.77, 9.616, 2.04], [5.77, 1.923, 2.04], [1.923, 7.693, 3.4], [1.923, 11.539, 3.4], [1.923, 3.846, 3.4], [5.77, 7.693, 3.4], [5.77, 11.539, 3.4], [5.77, 3.846, 3.4], [3.846, 3.846, 4.76], [3.846, 7.693, 4.76], [3.846, 0.0, 4.76], [0.0, 3.846, 4.76], [0.0, 7.693, 4.76], [0.0, 0.0, 4.76], [3.851, 5.766, 6.13], [3.848, 9.615, 6.099], [3.852, 1.926, 6.13], [7.684, 5.766, 6.13], [7.687, 9.615, 6.1], [7.685, 1.926, 6.13], [1.921, 9.611, 7.438], [5.767, 9.611, 7.453], [1.921, 1.937, 7.483], [1.921, 5.748, 7.485], [5.768, 1.917, 7.516], [5.767, 5.767, 7.516], [1.92, -0.011, 8.79], [1.92, 7.694, 8.793], [5.766, 11.497, 8.844], [5.764, 7.725, 8.844], [5.766, 3.841, 8.895], [1.92, 3.842, 8.886], [0.023, 11.421, 10.156], [3.816, 11.422, 10.159], [0.02, 7.798, 10.159], [3.816, 7.799, 10.162], [7.692, 3.839, 10.25], [3.84, 3.84, 10.249], [3.838, 1.801, 11.493], [0.008, 1.799, 11.492], [3.839, 5.876, 11.492], [0.008, 5.876, 11.491], [0.25, 9.61, 11.669], [3.601, 9.612, 11.674], [5.772, 9.608, 12.584], [5.766, 1.829, 12.909], [5.767, 5.842, 12.911], [1.92, 5.887, 12.925], [1.92, 1.785, 12.923], [3.836, 3.835, 13.42], [0.007, 3.836, 13.42], [3.876, 7.691, 13.941], [7.657, 7.688, 13.943], [3.877, 11.522, 13.949], [7.654, 11.522, 13.95], [1.92, 9.604, 14.57], [5.765, 9.603, 14.797], [5.769, 2.289, 15.194], [5.769, 5.375, 15.195], [1.922, 5.347, 15.195], [1.924, 2.317, 15.194], [1.921, 7.66, 16.026], [1.921, 0.004, 16.025], [5.768, 7.681, 16.052], [5.767, 11.524, 16.053], [3.855, 3.831, 16.02], [7.682, 3.83, 16.02], [3.808, 9.601, 16.743], [0.037, 9.602, 16.744], [-0.004, 1.477, 17.263], [3.848, 1.477, 17.263], [-0.003, 6.185, 17.262], [3.85, 6.185, 17.262], [1.923, 3.829, 17.582], [5.769, 3.829, 17.591], [1.924, 11.101, 18.437], [5.77, 11.085, 18.44], [1.924, 8.096, 18.436], [5.771, 8.111, 18.438], [1.922, 5.714, 19.18], [5.768, 5.717, 19.184], [1.922, 1.944, 19.184], [5.768, 1.942, 19.188], [0.004, 9.597, 19.307], [3.844, 9.597, 19.307], [0.001, 3.828, 19.787], [3.846, 3.828, 19.787], [-0.0, 7.21, 20.476], [3.846, 7.21, 20.476], [0.0, 0.446, 20.477], [3.848, 0.446, 20.477], [1.924, 9.596, 20.797], [5.77, 9.596, 20.791], [1.925, 5.283, 21.601], [5.771, 5.283, 21.603], [1.926, 2.37, 21.601], [5.772, 2.37, 21.602], [1.923, 11.519, 22.375], [5.77, 11.518, 22.375], [1.924, 7.673, 22.377], [5.77, 7.675, 22.377], [0.002, 3.827, 22.423], [3.847, 3.827, 22.423], [0.002, 9.597, 22.865], [3.848, 9.597, 22.865], [0.001, 1.478, 23.678], [3.848, 1.478, 23.678], [0.002, 6.174, 23.682], [3.849, 6.174, 23.682]]}, "structure_relaxed_in_r2scan": {"lattice_angstrom": [[7.693, 0.0, 0.0], [0.0, 11.539, 0.0], [1.918, -1.944, 39.122]], "species": ["Cu", "Cu", "Cu", "Cu", "Cu", "Cu", "Si", "Si", "Si", "Si", "Cu", "Cu", "Zr", "Zr", "Si", "Si", "Zr", "Zr", "Zr", "Zr", "Si", "Si", "Si", "Si", "Si", "Si", "Si", "Si", "Si", "Si", "Si", "Si", "Si", "Si", "Si", "Si", "Si", "Si", "Si", "Si", "Si", "Si", "Si", "Si", "Si", "Si", "Si", "Si", "Si", "Si", "Si", "Si", "Si", "Si", "Si", "Si", "Si", "Si", "Si", "Si", "Si", "Si", "Si", "Si", "Si", "Si", "Si", "Si", "Si", "Si", "Si", "Si", "Si", "Si", "Si", "Si", "Si", "Si", "Si", "Si", "Si", "Si", "Si", "Si", "Si", "Si", "Si", "Si", "Si", "Si", "Si", "Si", "Si", "Si", "Si", "Si", "Si", "Si", "Si", "Si", "Si", "Si", "Si", "Si", "Si", "Si", "Si", "Si", "Si", "Si", "Si", "Si", "Si", "Si", "Si", "Si", "Si", "Si", "Si", "Si", "Si", "Si", "Si", "Si", "Si", "Si", "Si", "Si", "Si", "Si", "Si", "Zr", "Zr", "Zr", "Zr", "Zr", "Zr", "Si", "Cu", "Cu", "Cu", "Cu", "Cu", "Si", "Si", "Si", "Si", "Cu", "Cu", "Zr", "Zr", "Zr", "Zr", "Zr", "Zr", "Cu", "Cu", "Cu", "Cu", "Cu", "Cu", "Si", "Si", "Si", "Si", "Cu", "Cu", "Zr", "Zr", "Zr", "Zr", "Zr", "Zr", "Cu", "Cu", "Cu", "Cu", "Cu", "Cu", "Si", "Si", "Si", "Si", "Cu", "Cu", "Zr", "Zr", "Zr", "Zr", "Zr", "Zr"], "cartesian_positions_angstrom": [[7.698, 5.773, -15.1], [3.852, 5.773, -15.1], [3.852, 9.987, -14.352], [3.852, 1.559, -14.351], [7.699, 9.987, -14.352], [7.698, 1.559, -14.352], [7.698, 7.678, -13.631], [3.852, 7.678, -13.631], [3.852, 3.868, -13.631], [7.698, 3.868, -13.631], [1.929, 0.003, -13.671], [5.776, 0.003, -13.671], [5.775, 5.773, -12.774], [1.929, 5.773, -12.774], [7.699, 0.003, -12.448], [3.853, 0.003, -12.448], [5.775, 9.321, -12.107], [1.928, 9.321, -12.107], [1.928, 2.225, -12.108], [5.775, 2.225, -12.108], [3.852, 3.942, -11.318], [3.852, 7.603, -11.318], [7.698, 3.942, -11.318], [7.698, 7.602, -11.318], [7.696, 1.204, -10.166], [3.85, 1.204, -10.166], [3.85, 10.34, -10.166], [7.697, 10.34, -10.166], [3.846, 5.772, -9.967], [-0.001, 5.772, -9.967], [5.772, 1.888, -8.938], [1.926, 1.888, -8.938], [5.773, 9.654, -8.938], [1.927, 9.654, -8.938], [1.923, 5.771, -8.652], [5.769, 5.771, -8.652], [5.772, 11.54, -7.501], [1.926, 11.54, -7.501], [1.924, 3.774, -7.478], [1.924, 7.768, -7.478], [5.771, 7.768, -7.478], [5.77, 3.774, -7.478], [3.849, 0.0, -6.136], [3.847, 3.819, -6.12], [3.847, 7.721, -6.12], [0.002, 0.0, -6.136], [0.0, 3.819, -6.12], [0.001, 7.721, -6.12], [3.846, 1.923, -4.76], [3.846, 5.77, -4.76], [3.846, 9.616, -4.76], [0.0, 1.923, -4.76], [0.0, 5.77, -4.76], [0.0, 9.616, -4.76], [5.77, 9.616, -3.4], [5.77, 1.923, -3.4], [5.77, 5.77, -3.4], [1.923, 9.616, -3.4], [1.923, 1.923, -3.4], [1.923, 5.77, -3.4], [5.77, 11.539, -2.04], [5.77, 3.846, -2.04], [5.77, 7.693, -2.04], [1.923, 11.539, -2.04], [1.923, 3.846, -2.04], [1.923, 7.693, -2.04], [0.0, 7.693, -0.68], [0.0, 0.0, -0.68], [0.0, 3.846, -0.68], [3.846, 7.693, -0.68], [3.846, 0.0, -0.68], [3.846, 3.846, -0.68], [0.0, 9.616, 0.68], [0.0, 1.923, 0.68], [0.0, 5.77, 0.68], [3.846, 9.616, 0.68], [3.846, 1.923, 0.68], [3.846, 5.77, 0.68], [1.923, 5.77, 2.04], [1.923, 9.616, 2.04], [1.923, 1.923, 2.04], [5.77, 5.77, 2.04], [5.77, 9.616, 2.04], [5.77, 1.923, 2.04], [1.923, 7.693, 3.4], [1.923, 11.539, 3.4], [1.923, 3.846, 3.4], [5.77, 7.693, 3.4], [5.77, 11.539, 3.4], [5.77, 3.846, 3.4], [3.846, 3.846, 4.76], [3.846, 7.693, 4.76], [3.846, 0.0, 4.76], [0.0, 3.846, 4.76], [0.0, 7.693, 4.76], [0.0, 0.0, 4.76], [3.852, 5.767, 6.13], [3.847, 9.615, 6.112], [3.852, 1.925, 6.129], [7.686, 5.767, 6.129], [7.692, 9.615, 6.112], [7.686, 1.925, 6.129], [1.922, 9.612, 7.465], [5.769, 9.613, 7.469], [1.922, 1.929, 7.484], [1.922, 5.758, 7.484], [5.769, 1.911, 7.511], [5.769, 5.776, 7.512], [1.922, -0.002, 8.822], [1.922, 7.688, 8.823], [5.768, 11.507, 8.86], [5.768, 7.718, 8.861], [5.769, 3.842, 8.869], [1.923, 3.843, 8.866], [0.018, 11.44, 10.194], [3.825, 11.44, 10.193], [0.018, 7.78, 10.196], [3.825, 7.78, 10.196], [7.692, 3.84, 10.216], [3.846, 3.84, 10.216], [3.839, 1.846, 11.499], [0.008, 1.846, 11.498], [3.84, 5.833, 11.5], [0.008, 5.832, 11.499], [0.267, 9.611, 11.665], [3.585, 9.611, 11.664], [5.771, 9.608, 12.589], [5.769, 1.853, 12.938], [5.769, 5.819, 12.939], [1.923, 5.851, 12.942], [1.922, 1.821, 12.941], [3.841, 3.836, 13.466], [0.004, 3.836, 13.467], [3.874, 7.717, 13.917], [7.664, 7.717, 13.917], [3.874, 11.492, 13.919], [7.663, 11.492, 13.92], [1.922, 9.603, 14.545], [5.768, 9.603, 14.817], [5.769, 2.287, 15.218], [5.769, 5.378, 15.218], [1.922, 5.375, 15.222], [1.923, 2.291, 15.222], [1.922, 7.683, 16.034], [1.922, -0.019, 16.035], [5.769, 7.679, 16.053], [5.769, 11.526, 16.054], [3.85, 3.831, 16.05], [7.688, 3.831, 16.05], [3.801, 9.602, 16.737], [0.043, 9.602, 16.737], [0.004, 1.444, 17.278], [3.842, 1.444, 17.278], [0.004, 6.218, 17.276], [3.842, 6.218, 17.276], [1.923, 3.831, 17.583], [5.769, 3.831, 17.594], [1.923, 11.092, 18.451], [5.769, 11.082, 18.45], [1.923, 8.109, 18.45], [5.77, 8.118, 18.449], [1.923, 5.723, 19.184], [5.769, 5.726, 19.179], [1.923, 1.937, 19.185], [5.769, 1.935, 19.18], [0.002, 9.6, 19.306], [3.845, 9.599, 19.306], [0.001, 3.83, 19.764], [3.845, 3.83, 19.764], [-0.0, 7.196, 20.477], [3.846, 7.196, 20.477], [-0.0, 0.464, 20.477], [3.846, 0.464, 20.477], [1.923, 9.599, 20.789], [5.77, 9.599, 20.784], [1.923, 5.283, 21.595], [5.769, 5.284, 21.592], [1.923, 2.375, 21.596], [5.77, 2.374, 21.593], [1.923, 11.51, 22.379], [5.77, 11.509, 22.379], [1.923, 7.687, 22.379], [5.77, 7.689, 22.379], [-0.001, 3.829, 22.39], [3.847, 3.829, 22.39], [-0.0, 9.599, 22.87], [3.847, 9.599, 22.87], [-0.0, 1.5, 23.649], [3.847, 1.5, 23.649], [0.0, 6.158, 23.649], [3.847, 6.158, 23.649]]}}], "notes_on_the_results": {"notes": ["at electron barriers under 0.11 eV the Fermi level is inside r²SCAN's own conduction band, whose electrons may hold the barrier up", "the search could add or remove atoms at the chemical potentials given, as if from a reservoir, and the interface energy includes what that gained; had the two crystals been their only source, with pure elements left over, the same cells would give 0.96 J/m², or less if those elements reacted in turn"]}, "run_times": ["structure search with the learned potential PET-MAD, 2 runs (118 to 191 atoms): 347 to 1,228 s each on 16 vCPUs (AMD EPYC, Intel Xeon).", "r²SCAN relaxation in our DFT code (191 atoms): 235 s on 16 vCPUs (Intel Xeon).", "r²SCAN single point in our DFT code (191 atoms): 857 s on 16 vCPUs (AMD EPYC)."]}